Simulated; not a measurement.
{"step": "SiBr2CH3* → SiBrCH3* + Br*", "face": "ZrSi₂(021)", "about": "Part of a network of reactions for the thermal atomic layer deposition of ZrSi2 on itself. The slab was cut from the crystal at rev-vdW-DF2's lattice (a = 3.698, b = 14.789, c = 3.674 Å), and is 8.9 Å thick, with its lowest 56% of atoms held and Si outermost. In rev-vdW-DF2 it had the lowest surface energy, by only 2.8%, of 36 endings of 9 low-index faces that aren't polar, each in its smallest cell, at chemical potentials midway between those of the film's equilibria with its two neighbouring solids. In rev-vdW-DF2's tests of this slab with Cl, CO and an adatom, a finer k-mesh than the energies' moved an energy of adsorption by up to 0.02 eV (1.3%), a wider cell (where the site was the same) by 0.03 eV (2.3%), and more held layers by 0.10 eV (7.1%), where the percentages are of those energies' mean size. By rev-vdW-DF2's static energies this ending would take up more Si even at the film's Si-poor limit, so a lone fragment here binds to a face that would probably be partly covered.", "method": "Plane-wave PAW DFT in our DFT code. rev-vdW-DF2 made the structures and vibrations, from starts that learned potentials proposed, and r²SCAN+rVV10, optB88-vdW and RPBE are single points on those structures. optB88-vdW is close kin to rev-vdW-DF2, so their agreement shows little, and RPBE has no dispersion, so it binds large fragments too weakly. A star marks what is adsorbed. Each fragment is alone in its cell on a clean face, where a film that grows is crowded and rough. Energies are electronic, with no zero-point energy unless they say so. The slab is Zr18Si36, with its lowest 30 atoms held, in a cell of 0.92 nm² by 25 Å, with a dipole correction. Its k-mesh is 2×2 shifted for structures and 3×3 for energies, which are extrapolated from a Gaussian smearing of 0.2 eV. Each energy had a search for lower electronic states. rev-vdW-DF2's also tested for a magnet, and the other methods have spin only where it found one. Wavenumbers are with the slab held still, so by the reduced mass the stretch of a bond to one of its atoms is too low, by up to about half where that atom is much the lighter. Reactants and products are each at their lowest found, and apart, from runs that aren't among those timed here. Atoms count as bonded within 1.22 times the sum of their covalent radii plus 0.1 Å, and hollows of different stacking aren't told apart.", "search": "The learned potential PET-MAD began 18 scans and 40 guesses with the bonds half made, and refined the lowest, which it also tried at 24 other places. Another learned potential climbed from 32 copies of the lowest tops. DFT tried 4 of the lowest paths, and a lower one may exist. Moves between sites and conformers are taken to be faster than the step. One calculator jumped between all these structures, which is the likely cause of any warning on its trajectory's energy.", "known_errors": ["Against 15 barriers of small molecules on Ru, Rh, Ir and NiAl, derived from measurements (three are those of functionals that match molecular beams, one of them RPBE), the mean absolute error was 0.41 eV (46% of the mean size) in rev-vdW-DF2, 0.50 (55%) in r²SCAN+rVV10, 0.35 (39%) in optB88-vdW and 0.16 (18%) in RPBE. On average rev-vdW-DF2 put the 7 from the gas 0.56 eV (77%) too low, the 5 splittings on the surface 0.29 eV (31%) too low and the 3 recombinations 0.28 eV (22%) too high. In rev-vdW-DF2, 29 differences between them of over 0.2 eV (0.87 on average) were 58% off, and 86% had the right sign. So rev-vdW-DF2 missed our pass mark (0.2 eV and 25%, with differences under 50% off and 85% right in sign). RPBE met it. Trends between faces are barely tested. No measured case had a halogen, a precursor or a large ligand, or was on Mo or a silicide.", "A random 162 steps were searched again on PET-MAD alone, about three times as hard and from another seed. In rev-vdW-DF2 its top was over 0.1 eV lower (about 14% of a typical barrier) in 24, and that much higher in 11. Only 10 of the lower ones were converged saddles that lead to the products, and those were at most 0.5 eV lower.", "As a test of the program alone, VASP made r²SCAN+rVV10 single points on the same structures for 1099 steps of smaller fragments without spin. Its barriers differed from our DFT code's by a mean 0.004 eV (0.6% of their mean size), and by at most 0.03."], "outcome": "The top is a saddle that was converged on DFT's forces, with a negative curvature along its mode. DFT relaxations from its two sides gave the structures before and after it. Those could stop at 0.05 eV/Å, so either may be a shelf and no true minimum.", "top_above_the_reactants_eV": {"rev-vdW-DF2": 0.24, "r²SCAN+rVV10": 0.44, "optB88-vdW": 0.33, "RPBE": 0.4, "range": "0.20 eV, 57% of their mean size (0.20 eV without RPBE)"}, "reaction_energy_eV": {"rev-vdW-DF2": -0.7, "r²SCAN+rVV10": -0.76, "optB88-vdW": -0.6, "RPBE": -0.67, "range": "0.16 eV, 23% of their mean size (0.16 eV without RPBE)", "signs": "agree"}, "rates": {"about": "By transition-state theory, at kT/h over the highest in free energy of the top and the two sides, with no tunnelling, diffusion or count of equivalent paths. Where two fragments meet, a constant is per site, and is to be multiplied by both coverages. The adsorbate's atoms vibrate harmonically on a rigid slab, with imaginary modes and those under 50 cm⁻¹ raised to that, which understates the entropy of what is loosely bound.", "°C": [200, 300, 400], "forward": {"rev-vdW-DF2_zero_point_change_to_the_top_eV": -0.03, "rev-vdW-DF2_prefactor_over_the_top_at_300_°C_per_s": "4.0e+12", "log10_rate_constant_per_s": {"rev-vdW-DF2": [10.3, 10.8, 11.1], "r²SCAN+rVV10": [8.2, 9.0, 9.6], "optB88-vdW": [9.4, 10.0, 10.4], "RPBE": [8.7, 9.4, 9.9], "range": [2.1, 1.8, 1.5], "range_without_RPBE": [2.1, 1.8, 1.5]}}, "backward": {"rev-vdW-DF2_zero_point_change_to_the_top_eV": -0.02, "rev-vdW-DF2_prefactor_over_the_top_at_300_°C_per_s": "3.8e+12", "log10_rate_constant_per_s": {"rev-vdW-DF2": [2.8, 4.5, 5.7], "r²SCAN+rVV10": [0.0, 2.2, 3.7], "optB88-vdW": [2.8, 4.6, 5.8], "RPBE": [1.4, 3.3, 4.7], "range": [2.8, 2.4, 2.1], "range_without_RPBE": [2.8, 2.4, 2.1]}}}, "in_rev-vdW-DF2": {"apart": {"SiBr2CH3*": "Si to 1 Si; Br to 1 Zr", "Br*": "Br to 1 Si and 1 Zr", "SiBrCH3*": "Si to 2 Si and 1 Zr"}, "along_the_path": {"before": {"eV_against_the_top_on_the_structures_mesh": -0.02, "parting_Si5–Br7_Å": 2.57, "bonded": "Si to 2 Si; Br to 1 Zr (×2)"}, "top": {"eV_against_the_top_on_the_structures_mesh": 0.0, "parting_Si5–Br7_Å": 2.64, "bonded": "Si to 2 Si and 2 Zr; Br to 1 Zr (×2)"}, "after": {"eV_against_the_top_on_the_structures_mesh": -0.8, "parting_Si5–Br7_Å": 4.08, "bonded": "Si to 3 Si and 2 Zr; Br to 1 Si and 2 Zr (×2)"}}, "at_the_top": {"bonds_to_the_slab_Å": {"Si5–Si(s)": [2.48, 2.5], "Si5–Zr(s)": [3.27, 3.27], "Br6–Zr(s)": [2.84], "Br7–Zr(s)": [2.82]}, "own_bonds_Å": {"C1–H2": 1.1, "C1–H3": 1.1, "C1–H4": 1.1, "C1–Si5": 1.89, "Si5–Br6": 2.61, "Si5–Br7": 2.64}, "bader_charge_e": -0.61, "bader_charges_e": {"C1": -0.69, "H2": 0.03, "H3": 0.04, "H4": 0.03, "Si5": 1.13, "Br6": -0.57, "Br7": -0.57}, "work_function_eV": {"clean": 4.95, "with_it": 5.01}, "d_band_centre_of_the_bonded_atoms_when_clean_eV": 1.31, "largest_move_of_a_slab_atom_Å": 0.24, "wavenumbers_cm-1": "31 37 58 70 94 100 123 143 157 170 200 218 651 757 758 1211 1388 1389 2940 3022 3044", "structure_Å": "C1 0.00 0.00 2.65; H2 0.08 -1.10 2.66; H3 -0.56 0.33 3.54; H4 1.01 0.43 2.68; Si5 -0.87 0.55 1.06; Br6 -3.24 -0.10 1.93; Br7 -1.16 3.03 1.93; Zr(s) -3.46 0.14 -0.89; Zr(s) -1.45 3.11 -0.88; Si(s) 0.82 1.48 -0.52; Si(s) -1.08 -1.35 -0.52"}}, "notes": ["Past the top further bonds part, to give SiCH3* + 2 Br*, so the path doesn't end at the equation's products, and any backward rate follows only from detailed balance."], "doubts": ["Some of these results are doubtful; see the notes after them."], "notes_on_the_results": {"doubts": ["On a rigid slab the saddle has no imaginary mode, so its lowest one is left out of the rates."]}, "run_times": ["a search for a fragment's poses with the learned potential PET-MAD (61 atoms): 260 s on 16 vCPUs (AMD EPYC).", "a search for a step's saddles with the learned potential PET-MAD (61 atoms): 589 s on 16 vCPUs (AMD EPYC).", "rev-vdW-DF2 search for a saddle and its ends in our DFT code, with the learned potential PET-MAD choosing the steps, 2 runs (61 atoms): 259 to 877 s each on 16 vCPUs (AMD EPYC).", "rev-vdW-DF2 relaxation of a slab in our DFT code (54 atoms): 18 s on 16 vCPUs (AMD EPYC).", "rev-vdW-DF2 single point on a slab in our DFT code, with a search for lower electronic states, 3 runs (54 to 61 atoms): 11 to 116 s each on 16 vCPUs (AMD EPYC).", "r²SCAN+rVV10 single point on a slab in our DFT code, with a search for lower electronic states, 2 runs (54 to 61 atoms): 86 to 105 s each on 16 vCPUs (Intel Xeon).", "optB88-vdW single point on a slab in our DFT code, with a search for lower electronic states, 2 runs (54 to 61 atoms): 50 to 58 s each on 16 vCPUs (Intel Xeon).", "RPBE single point on a slab in our DFT code, with a search for lower electronic states, 2 runs (54 to 61 atoms): 16 to 22 s each on 16 vCPUs (AMD EPYC).", "searches for saddles and their ends with a learned potential, and not DFT (61 atoms): 6 s on one shared H100.", "rev-vdW-DF2 force constants of an adsorbate by finite differences in our DFT code, 2 runs (61 atoms): 358 to 394 s each on 16 vCPUs (Intel Xeon)."]}